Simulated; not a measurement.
{"series": "cyclo[C(CH3)N(CH3)SiHN(CH3)]* → SiHN(C(CH3)(NCH3))(CH3)*, on the clean faces of conductors", "what_changes": "the face", "about": "These values are gathered from the members' own records, and the series may have further members that aren't given here. A pair of members is compared in the methods that have both. The methods disagree on it if two put it in opposite orders, each by more than any stated margin, and it's otherwise too close to tell if one is within that margin. Signs are counted likewise. A percentage is null where the mean size is within the margin. Agreement between methods doesn't show that they're right.", "quantities": [{"quantity": "the reaction's energy, in eV", "methods_and_checks": ["Plane-wave PAW DFT. rev-vdW-DF2 made the structures and vibrations, from starts that learned potentials proposed, and r²SCAN+rVV10, optB88-vdW and RPBE are single points on those structures. optB88-vdW is close kin to rev-vdW-DF2, so their agreement shows little, and RPBE has no dispersion, so it binds large fragments too weakly. A star marks what is adsorbed. Each fragment is alone in its cell on a clean face, where a film that grows is crowded and rough. Energies are electronic, with no zero-point energy unless they say so. Against 9 binding energies of H, O and small molecules on Ru, Rh and Ir, derived from measurements, the mean absolute error was 0.33 eV (29% of the mean size) in rev-vdW-DF2, 0.49 (43%) in r²SCAN+rVV10, 0.33 (29%) in optB88-vdW and 0.29 (25%) in RPBE. In rev-vdW-DF2, all of them were too strong. RPBE's error is mostly that of NH₃ and two alkanes, which it binds too weakly or not at all. In rev-vdW-DF2, 7 differences between them of over 0.2 eV (0.61 on average) were 25% off, and 100% had the right sign. So rev-vdW-DF2 missed our pass mark (0.2 eV and 25%, with differences under 50% off and 85% right in sign). Trends between faces are barely tested. No measured case had a halogen, a precursor or a large ligand, or was on Mo or a compound."], "members": [{"member": "Co(0001)", "rev-vdW-DF2": -0.01, "r²SCAN+rVV10": -0.18, "optB88-vdW": -0.06, "RPBE": -0.3}, {"member": "Ir(111)", "rev-vdW-DF2": 0.09, "r²SCAN+rVV10": 0.04, "optB88-vdW": 0.06, "RPBE": -0.13}, {"member": "Ni(111)", "r²SCAN+rVV10": -0.55, "optB88-vdW": -0.42, "RPBE": -0.56}, {"member": "NiSi(010)", "rev-vdW-DF2": -0.07, "r²SCAN+rVV10": -0.16, "optB88-vdW": -0.12, "RPBE": -0.14}]}, {"quantity": "the barrier, as the rise from the reactants to the highest of them, the top and the products, in eV", "methods_and_checks": ["Plane-wave PAW DFT. rev-vdW-DF2 made the structures and vibrations, from starts that learned potentials proposed, and r²SCAN+rVV10, optB88-vdW and RPBE are single points on those structures. optB88-vdW is close kin to rev-vdW-DF2, so their agreement shows little, and RPBE has no dispersion, so it binds large fragments too weakly. A star marks what is adsorbed. Each fragment is alone in its cell on a clean face, where a film that grows is crowded and rough. Energies are electronic, with no zero-point energy unless they say so. Against 15 barriers of small molecules on Ru, Rh, Ir and NiAl, derived from measurements (three are those of functionals that match molecular beams, one of them RPBE), the mean absolute error was 0.41 eV (46% of the mean size) in rev-vdW-DF2, 0.50 (55%) in r²SCAN+rVV10, 0.35 (39%) in optB88-vdW and 0.16 (18%) in RPBE. On average rev-vdW-DF2 put the 7 from the gas 0.56 eV (77%) too low, the 5 splittings on the surface 0.29 eV (31%) too low and the 3 recombinations 0.28 eV (22%) too high. In rev-vdW-DF2, 29 differences between them of over 0.2 eV (0.87 on average) were 58% off, and 86% had the right sign. So rev-vdW-DF2 missed our pass mark (0.2 eV and 25%, with differences under 50% off and 85% right in sign). RPBE met it. Trends between faces are barely tested. No measured case had a halogen, a precursor or a large ligand, or was on Mo or a silicide."]}]}